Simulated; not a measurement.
{"formula": "Rb3Ta2AsS11", "space_group": "Cc", "property": "the band gap in LAK, TASK, mTASK or HLE17, semilocal stand-ins for a hybrid", "method": {"name": "a meta-GGA made for gaps, starting from the crystal as relaxed in r²SCAN+rVV10", "program": "VASP 6.6.1", "settings": {"functional": "HLE17"}, "run_in": "HLE17", "in_general": "Each meta-GGA is self-consistent on the ground state's structure and magnetic order, without spin–orbit coupling. Against measured gaps, our mean signed errors for s–p semiconductors and for insulators over 4.5 eV were: TASK +0.1 and −0.5 eV, mTASK +0.4 and +0.5, LAK −0.2 and −2.4, HLE17 −0.3 and −1.7, and r²SCAN −0.6 and −2.5. All were low for oxides with empty d shells, and TASK averaged −0.7 in oxides and fluorides. VASP gives the levels, and our own scripts find the band edges. Any check in GPAW calls Libxc through a wrapper of our own for LAK and HLE17, and makes some of its PAW files afresh.", "caveats": ["HLE17's authors scaled its exchange and correlation empirically, partly to match semiconductors' measured band gaps, and this crystal may have been among those used."]}, "structure": {"cell": {"a": 14.492, "b": 12.793, "c": 9.602, "beta": 99.45}, "sites": [["Rb", "4a", 0, 0.0655, 0], ["Rb", "4a", 0.1175, 0.4188, 0.7573], ["Rb", "4a", 0.2478, 0.0782, 0.6701], ["Ta", "4a", 0.1998, 0.2303, 0.2773], ["Ta", "4a", 0.3851, 0.2928, 0.091], ["As", "4a", 0.4656, 0.1568, 0.8296], ["S", "4a", 0.0317, 0.1672, 0.681], ["S", "4a", 0.0959, 0.3047, 0.074], ["S", "4a", 0.1177, 0.3424, 0.4293], ["S", "4a", 0.1328, 0.0826, 0.3308], ["S", "4a", 0.202, 0.2085, 0.0217], ["S", "4a", 0.2986, 0.4566, 0.0359], ["S", "4a", 0.3052, 0.4057, 0.2415], ["S", "4a", 0.332, 0.2509, 0.473], ["S", "4a", 0.3658, 0.1673, 0.3024], ["S", "4a", 0.3997, 0.3151, 0.8379], ["S", "4a", 0.4012, 0.1032, 0.0196]], "relaxed_in": "r²SCAN+rVV10", "starting_structure": "a measured one from the Crystallography Open Database"}, "values": {"band_gap_in_HLE17_in_eV": 2.2, "excess_of_the_least_direct_gap_over_the_band_gap_in_HLE17_in_eV": 0.03}, "notes_on_the_results": {"notes": ["Band gap in HLE17, by VASP, on the structure that r²SCAN+rVV10 gave: 2.20 eV, indirect, from Γ to a point near k = (0.79, 0.03, −0.57). The least direct gap is 2.22 eV, at a point near k = (0.46, 0, 0.36). Here k is in the reciprocal axes of the conventional cell.", "Band gap in r²SCAN+rVV10 itself, by our DFT code in the ground state: 2.10 eV, indirect, from Γ to a point near k = (0.85, 0, −0.58)."]}, "run_times": {"this_calculation": ["VASP, HLE17 ground state and band-edge search (34 atoms, 12 k-points): 42 min on 16 vCPUs (AMD EPYC)."]}}